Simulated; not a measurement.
{"formula": "Ba4AuZn", "space_group": "P4/mmm", "property": "plasma frequency and Fermi velocity", "method": {"name": "r²SCAN+rVV10", "program": "The DFT code and BoltzTraP2 26.3.1", "known_error": "In our tests on 28 metals, its plasma frequencies missed the measured ones by 13% in the median and were mostly too high, most of all in the magnets Fe and FeSn, at 1.7 and 2.6 times the measured."}, "notes": ["BoltzTraP2 interpolated the bands from 225 irreducible k-points. The sums over the Fermi surface are at 300 K, without spin–orbit coupling. The plasma frequency is Drude's, unscreened. All electrons are taken to have one mean free path λ, which isn't calculated. Correlations that make electrons heavier are left out.", "These are the figures of the magnetic order that is given, and can change much with that order."], "caution": "The crystal's structure or ground state is in some doubt; see the notes after the results.", "values": {"plasma_frequency_eV": 2.83, "rms_fermi_velocity_1e5_m_per_s": 3.74, "resistivity_times_mean_free_path_1e-16_ohm_m2": 24.5, "lowest_plasma_frequency_eV": 1.91, "highest_plasma_frequency_eV": 3.2, "resistivity_times_mean_free_path_along_best_axis_1e-16_ohm_m2": 19.6, "resistivity_times_mean_free_path_along_worst_axis_1e-16_ohm_m2": 48.9, "spin_polarisation_of_current_percent": -6}, "structure": {"cell": {"a": 4.056, "c": 15.2}, "sites": [["Ba", "2g", 0, 0, 0.3735], ["Ba", "2h", 0.5, 0.5, 0.1223], ["Au", "1a", 0, 0, 0], ["Zn", "1d", 0.5, 0.5, 0.5]], "relaxed_in": "r²SCAN+rVV10", "starting_structure": "a calculated one from the Alexandria database"}, "ground_state": {"method": "r²SCAN+rVV10", "program": "dft", "energy_above_hull_meV_per_atom": 2, "magnetic_order": "ferromagnetic", "kind_of_order_is_decided_in_this_method": false}, "notes_on_the_results": {"notes": ["The plasma frequency is 3.20 eV in the ab plane and 1.91 along c, with a root mean square of 2.83.", "The resistivity times λ is 19.6 × 10⁻¹⁶ Ω m² in the ab plane and 48.9 along c, with a harmonic mean of 24.5.", "The mean plasma frequency is 1.94 eV for the majority spin and 2.06 eV for the minority spin, which add in squares. In these sums the two spins have 0.44 and 0.47 states per eV and atom, with root-mean-square velocities of 3.69 and 3.80 × 10⁵ m/s. With one relaxation time, the current's spin polarisation is 6%, in favour of the minority spin.", "The remaining notes are on the crystal's structure and ground state.", "The magnetic order is undecided, since no order with opposed spins was tried. DFT often gives a metal weak moments that the real one lacks, so this one's may not be real."]}, "run_times": {"this_property": ["r²SCAN+rVV10 single point with band energies, 5 runs (6 atoms, 392 k-points, spin-polarised): from 19 s (bands at 225 k-points) to 40 s (bands at 320 k-points) on 16 vCPUs (AMD EPYC), summing to 2.3 min.", "BoltzTraP2, band interpolation and Boltzmann transport, 3 runs (6 atoms, 10 bands): from 4 s (44 irreducible k-points) to 4 s (225 irreducible k-points) on 4 vCPUs (Intel Xeon), summing to 12 s.", "Together these used 38 vCPU-minutes."]}}